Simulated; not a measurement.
{"formula": "Cu7Ag2", "space_group": "I4/mmm", "property": "orbital make-up of the electronic states", "method": {"name": "r²SCAN, with Löwdin's projections of the states", "program": "our DFT code", "known_error": "In our tests on 61 crystals, our DFT code and VASP agreed within 0.05 eV on a centre and 1 point on a share nine times in ten, but another choice of orbitals often changes a share by 10 to 60% of itself, and typically moves a centre by 0.1 eV, or by 0.3 for an early metal's d and 0.7 for a metal's p."}, "notes": ["Our DFT code projects the states on free atoms' orbitals, made orthogonal by Löwdin's method, and our own script averages over energy, so counts and shares are approximate.", "A shell's centre is the mean energy of the middle 80% of its filled states, over all its element's atoms, and its marks are the means around their 10% and 90% points. Its count includes its share of the bonds, so a formally empty shell has one too.", "Energies are from the Fermi level, and states are counted down to −12 eV. A shell may have gaps between its marks, so its centre is a mean and needn't be a level. Weight in a distant band can pull a mark far out, and the centre too.", "Densities of states are of both spins, and are converged to about 5%, except beside narrow peaks and in dips. Those at the Fermi level are averaged over about 0.1 eV, so beside a steep edge they take in its tail."], "caution": "Some of these results are doubtful; see the notes after them.", "structure": {"cell": {"a": 2.766, "c": 30.073}, "sites": [["Cu", "2a", 0, 0, 0], ["Cu", "4e", 0, 0, 0.1005], ["Cu", "4e", 0, 0, 0.3491], ["Cu", "4e", 0, 0, 0.4497], ["Ag", "4e", 0, 0, 0.2134]], "relaxed_in": "r²SCAN", "starting_structure": "a calculated one from the Open Quantum Materials Database"}, "values": {"filled_shells": {"Cu 3d": {"electrons_per_atom": 9.8, "centre_eV": -2.92, "lower_mark_eV": -4.5, "upper_mark_eV": -1.8}, "Ag 4d": {"electrons_per_atom": 9.9, "centre_eV": -5.03, "lower_mark_eV": -6.4, "upper_mark_eV": -3.3}}, "states_at_the_fermi_level_per_eV_per_atom": 0.28, "mean_states_per_eV_per_atom_in_ranges_from_the_fermi_level": {"−1.5 to 0 eV": 0.32, "−0.3 to 0 eV": 0.29, "0 to 0.3 eV": 0.29, "0 to 1.5 eV": 0.27}, "shares_at_the_fermi_level_percent": {"Cu 3d": 26, "Ag 4d": 3, "the rest": 71}, "states_at_the_fermi_level_per_eV_per_atom_of_its_element": {"Cu 3d": 0.096, "Ag 4d": 0.043}}, "ground_state": {"method": "r²SCAN", "program": "our DFT code", "energy_above_hull_meV_per_atom": 55, "magnetic_order": "none"}, "notes_on_the_results": {"notes": ["Within 1.5 eV of the Fermi level the density of states, per eV and atom and averaged over about 0.1 eV, is highest (0.79) at the lower end of that range. Within 1.5 eV of the Fermi level it is lowest (0.23) at the upper end of that range.", "The rest of the states lies in shells that aren't named, such as most elements' outer s, or in no orbital, as between the atoms. At the Fermi level it is so large that the named shells are a poor description. Most metals' empty p shells aren't projected on, so their neighbours' counts and shares take in part of that weight."]}, "run_times": {"this_property": ["Our DFT code, r²SCAN single point with density of states (9 atoms, 13×13×13 k-mesh, 24×24×24 k-mesh for the density of states): 72 s on 16 vCPUs (Intel Xeon)."]}}